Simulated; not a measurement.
{"formula": "FeRh4CuIn2", "space_group": "P4/mmm", "property": "orbital make-up of the electronic states", "method": {"name": "r²SCAN, with Löwdin's projections of the states", "program": "our DFT code", "known_error": "In our tests on 61 crystals, our DFT code and VASP agreed within 0.05 eV on a centre and 1 point on a share nine times in ten, but another choice of orbitals often changes a share by 10 to 60% of itself, and typically moves a centre by 0.1 eV, or by 0.3 for an early metal's d and 0.7 for a metal's p."}, "notes": ["Our DFT code projects the states on free atoms' orbitals, made orthogonal by Löwdin's method, and our own script averages over energy, so counts and shares are approximate.", "A shell's centre is the mean energy of the middle 80% of its filled states, over all its element's atoms, and its marks are the means around their 10% and 90% points. Its count includes its share of the bonds, so a formally empty shell has one too.", "Energies are from the Fermi level, and states are counted down to −12 eV, or −17 for In 5s and In 5p. A shell may have gaps between its marks, so its centre is a mean and needn't be a level. Weight in a distant band can pull a mark far out, and the centre too.", "Densities of states are of both spins, and are converged to about 5%, except beside narrow peaks and in dips. Those at the Fermi level are averaged over about 0.1 eV, so beside a steep edge they take in its tail.", "The rest of the states lies in shells that aren't named, such as most elements' outer s, or in no orbital, as between the atoms. Most metals' empty p shells aren't projected on, so their neighbours' counts and shares take in part of that weight.", "These states are calculated without spin–orbit coupling, which would split In 5p.", "The remaining notes are on the crystal's structure and ground state.", "r²SCAN puts the magnetic metals Cr, Fe and Co too low in energy beside many of their compounds, so one that has been made can seem unstable, most of all where that element is among its competing phases.", "r²SCAN can give a metal moments that are too large, or that the real one lacks, and can choose the wrong order."], "structure": {"cell": {"a": 4.365, "c": 6.199}, "sites": [["Fe", "1a", 0, 0, 0], ["Rh", "4i", 0, 0.5, 0.2475], ["Cu", "1d", 0.5, 0.5, 0.5], ["In", "1b", 0, 0, 0.5], ["In", "1c", 0.5, 0.5, 0]], "relaxed_in": "r²SCAN", "starting_structure": "a calculated one from the Open Quantum Materials Database"}, "values": {"filled_shells": {"Fe 3d": {"electrons_per_atom": 6.3, "centre_eV": -3.87, "lower_mark_eV": -5.2, "upper_mark_eV": -1.5}, "Rh 4d": {"electrons_per_atom": 8.5, "centre_eV": -2.25, "lower_mark_eV": -4.3, "upper_mark_eV": -0.7}, "Cu 3d": {"electrons_per_atom": 9.7, "centre_eV": -2.19, "lower_mark_eV": -3.5, "upper_mark_eV": -0.9}, "In 5s": {"electrons_per_atom": 1.1, "centre_eV": -6.44, "lower_mark_eV": -8.1, "upper_mark_eV": -2.2}, "In 5p": {"electrons_per_atom": 2.2, "centre_eV": -3.59, "lower_mark_eV": -5.8, "upper_mark_eV": -1.1}}, "states_at_the_fermi_level_per_eV_per_atom": 0.31, "mean_states_per_eV_per_atom_in_ranges_from_the_fermi_level": {"−1.5 to 0 eV": 1.25, "−0.3 to 0 eV": 0.56, "0 to 0.3 eV": 0.3, "0 to 1.5 eV": 0.6}, "shares_at_the_fermi_level_percent": {"Rh 4d": 60, "Fe 3d": 11, "Cu 3d": 11, "In 5p": 9, "In 5s": 2, "the rest": 7}, "states_at_the_fermi_level_per_eV_per_atom_of_its_element": {"Fe 3d": 0.27, "Rh 4d": 0.37, "Cu 3d": 0.27, "In 5s": 0.024, "In 5p": 0.12}}, "ground_state": {"method": "r²SCAN", "program": "our DFT code", "energy_above_hull_meV_per_atom": 24, "magnetic_order": "ferromagnetic"}, "notes_on_the_results": {"notes": ["Within 1.5 eV of the Fermi level the density of states, per eV and atom and averaged over about 0.1 eV, is highest (2.22) at the lower end of that range. Within 1.5 eV of the Fermi level it is lowest (0.23) at +0.40 eV."]}, "run_times": {"this_property": ["Our DFT code, r²SCAN single point with density of states (8 atoms, 384 k-points, 2,475-point k-mesh for the density of states, spin-polarised): 37 s on 16 vCPUs (AMD EPYC)."]}}